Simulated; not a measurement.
{"formula": "CePtH", "space_group": "Cmcm", "property": "plasma frequency and Fermi velocity", "method": {"name": "r²SCAN", "program": "The DFT code and BoltzTraP2 26.3.1", "known_error": "In our tests on 28 metals, its plasma frequencies missed the measured ones by 13% in the median and were mostly too high, most of all in the magnets Fe and FeSn, at 1.7 and 2.6 times the measured."}, "notes": ["BoltzTraP2 interpolated the bands from 1022 irreducible k-points. The sums over the Fermi surface are at 300 K, without spin–orbit coupling, averaged over magnetic domains. The plasma frequency is Drude's, unscreened. All electrons are taken to have one mean free path λ, which isn't calculated. Correlations that make electrons heavier are left out.", "These are the figures of the magnetic order that is given, and can change much with that order.", "Where Ce's 4f states lie at the Fermi level, their correlation can make the real velocity and plasma frequency far lower.", "The remaining notes are on the crystal's structure and ground state.", "r²SCAN leaves the 4f electron of trivalent Ce at the Fermi level, which can make an insulator a metal. A partly filled 4f shell has several states in r²SCAN, and a calculation can end in one that is up to 0.1 eV per atom above the lowest.", "r²SCAN can give a metal moments that are too large, or that the real one lacks, and can choose the wrong order."], "caution": "The crystal's structure or ground state is in some doubt; see the notes after the results.", "values": {"plasma_frequency_eV": 2.65, "rms_fermi_velocity_1e5_m_per_s": 2.52, "resistivity_times_mean_free_path_1e-16_ohm_m2": 22.6, "lowest_plasma_frequency_eV": 2.39, "highest_plasma_frequency_eV": 2.91, "resistivity_times_mean_free_path_along_best_axis_1e-16_ohm_m2": 19.3, "resistivity_times_mean_free_path_along_worst_axis_1e-16_ohm_m2": 25.2, "spin_polarisation_of_current_percent": -28}, "structure": {"cell": {"a": 3.871, "b": 12.454, "c": 4.165}, "sites": [["Ce", "4c", 0, 0.1478, 0.25], ["Pt", "4c", 0, 0.4293, 0.25], ["H", "4c", 0, 0.7564, 0.25]], "relaxed_in": "r²SCAN", "starting_structure": "a calculated one from the Alexandria database"}, "ground_state": {"method": "r²SCAN", "program": "dft", "energy_above_hull_meV_per_atom": 41, "magnetic_order": "ferromagnetic", "kind_of_order_is_decided_in_this_method": false}, "notes_on_the_results": {"notes": ["The plasma frequency is 2.91 eV along c, 2.63 along b and 2.39 along a, with a root mean square of 2.65.", "The resistivity times λ is 19.3 × 10⁻¹⁶ Ω m² along c, 24.4 along b and 25.2 along a, with a harmonic mean of 22.6.", "The mean plasma frequency is 1.59 eV for the majority spin and 2.12 eV for the minority spin, which add in squares. In these sums the two spins have 0.60 and 0.11 states per eV and atom, with root-mean-square velocities of 1.64 and 5.11 × 10⁵ m/s. With one relaxation time, the current's spin polarisation is 28%, in favour of the minority spin.", "The remaining notes are on the crystal's structure and ground state.", "The magnetic order is undecided, since the lowest states are too close to rank with confidence.", "A distortion to a lower symmetry strains the crystal by up to 0.6% and shifts atoms by up to 0.02 Å, which is averaged out in the structure that is given."]}, "run_times": {"this_property": ["r²SCAN single point with band energies, 4 runs (6 atoms, 864 k-points, spin-polarised): from 45 s (bands at 511 k-points) to 51 s (bands at 364 k-points) on 16 vCPUs (Intel Xeon), summing to 3.2 min.", "BoltzTraP2, band interpolation and Boltzmann transport, 2 runs (6 atoms, 10 bands): 6 s (364 irreducible k-points) and 9 s (1,022 irreducible k-points) on 4 vCPUs (AMD EPYC).", "Together these used 53 vCPU-minutes."]}}